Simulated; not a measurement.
{"film": "amorphous In–Ga oxide (In:Ga = 1:1)", "defect": "one added H", "method": "Plane-wave PAW DFT in VASP 6.6.1, with the potentials In_d, Ga_d_GW, Zn, O and H, at 450 eV, in a periodic amorphous cell of about 72 metal atoms, made self-consistent at the one k-point (¼, ¼, ¼). Each run begins with a rough one in PBEsol, which in a charged cell gives a BRMIX warning, as it starts from neutral atoms. Every run is a single point at a structure that r²SCAN relaxed in our DFT code, in a cell that a learned potential had quenched. A defect's structure is a minimum from a search about one site. It needn't be the lowest there, nor its charge the stable one. The cell has one defect for about 100 O, and a uniform background cancels any charge. Its O are matched to the perfect film's by the least movement, which also names any vacant site, and a distance from the defect is from the nearest of that site and its H. r²SCAN and LAK are meta-GGAs, and HSE06 is a screened hybrid. A shift is a core electron's binding energy, as XPS sees it, less its element's mean in the perfect cell. An initial-state shift has no hole, and is that of the depth of r²SCAN's 1s level, for the metals too. A shift with the hole comes from the cost in total energy of taking an electron from one atom's O 1s, In 3d, Ga 2p or Zn 2p shell and out of the cell, while the valence electrons relax, without spin, and the atoms and the other core electrons are held. That cost less the 1s level's depth is set against its mean over eight O, or two atoms of that metal, drawn at random from the perfect cell, and the difference is added to the initial-state shift. A defect's cell is aligned with the perfect one on the levels of the half of the atoms that lie furthest from the defect. The atoms described are any hydroxyl's O, the nearest metal to any H on metal and, where electrons are trapped, the nearby metal or pair of metals whose spheres gain most s electrons in r²SCAN. Beside an H, those must also match the metals that hold the electrons in our DFT code. If that leaves no O or no metal, the most changed one is added, which is that within 4 Å whose 1s level the defect moves most, up or down. In, Ga and Zn count as bonded to O within 2.65, 2.35 and 2.5 Å, and to H within 2.45, 2.2 and 2.25, and H to O within 1.3.", "film's_making": "The film is modelled by 8 cubic, periodic and stoichiometric cells of 180 atoms, with no surface and no hydrogen of their own. A learned potential cooled each from a melt, at 10 K/ps from 1,900 to 700 K, at no pressure. r²SCAN relaxed the cells to zero pressure, though a cube keeps a shear stress of about 1 GPa, and aged them: it put a vacancy (neutral, and +2) or a proton at each O, or a hydride beside each metal atom, relaxed, undid that and relaxed again, and kept any form that was over 0.04 eV lower with no O–O or metal–metal bond. A wider search can still find lower ones. A sputtered or ALD film isn't made so, and its structure may differ.", "known_errors": "An initial-state shift can have the wrong sign beside a defect: in our first 450 or so defects, r²SCAN's hole added 0.4 to 1.0 eV at a hydroxyl, and took 0.3 to 1.0 eV from a metal with trapped electrons, 0.2 ± 0.1 from a hydride's metal and 0.1 ± 0.2 from an O beside a vacancy. Beside a charged defect that was alone, with no free carriers, the shifts would be roughly 0.2 eV higher for each positive charge and lower for each negative one, which can be 100% of them, and that isn't added. The few drawn atoms leave the zero of the shifts with a hole unsure by about 0.04 eV, or 8% of a shift of 0.5 eV. In five defects' cells, a cutoff of 600 eV or four k-points moved r²SCAN's shifts by at most 0.01 eV, or 2% of their mean size. Between gases, such shifts were within about 5% of those of PySCF with all electrons, though each metal had only two or three gases. No larger cell was tried, and no second code has repeated a film.", "lab_check": "Against hydroxyls' measured O 1s shifts in eight crystalline hydroxides and oxyhydroxides, r²SCAN's were 14% (0.16 eV) off on average, mostly too small, which passes our bar of 25%. LAK's and HSE06's were 12% off. In amorphous InGaZnO₄, ZnGa₂O₄ and ZnAl₂O₄, seven separations of O 1s from a metal's line, less the same in that metal's own oxide, were 92% (0.23 eV) off in r²SCAN, which misses that bar, though the sources themselves scatter by 0.1 to 0.3 eV. The shifts of metal–metal bonds in GaSe and InSe had the right sign and were 33% too small, but are too few for a test. No shift at a vacancy or a hydride was checked.", "series": "XPS shifts: added H atoms in amorphous In–Ga oxide (In:Ga = 1:1)", "cell": {"name": "cell 6, site 109", "atoms_with_no_defect": "In36 Ga36 O108", "side_Å": 13.23, "film's_density_g/cm³": 6.02}, "charge": "−1", "hydrogen_is": "H on metal", "atoms_within_4_Å_of_the_defect_or_described_below,_by_their_numbers_in_this_cell,_xyz_in_Å": "H 180: 0.00 0.00 0.00; Ga 63: 0.84 1.55 -0.01; In 4: -1.13 -1.45 -0.30; O 109: 2.13 0.56 -0.89; O 174: -1.93 -0.61 1.51; O 74: -0.52 2.36 -1.07; O 170: 0.62 1.94 1.78; O 89: 0.04 -2.26 -1.89; O 118: -2.80 0.49 -0.83; In 14: -0.84 0.63 2.78; O 105: 0.66 -0.60 3.36; In 12: 2.06 -0.15 -2.96; O 77: -1.68 -3.17 0.85; In 8: -2.26 1.98 -2.15; O 171: -2.31 2.06 2.14; O 164: -2.77 -2.10 -1.58; O 163: 1.76 3.39 -0.49; Ga 48: 3.83 0.02 -0.54; In 34: -3.61 0.75 1.17", "about_this_form": ["This form came from a search for H on metal, which usually isn't the lowest at this charge: in r²SCAN a hydroxyl beside a metal–metal bond is often lower.", "The film doesn't go back once this defect is undone, so its changes include a lasting rearrangement."], "atoms": [{"line": "O 1s of atom 77", "is": "the most changed O within 4 Å", "neighbours_(and_how_many_O_each_metal_has)": "Ga at 1.97 Å (5 O), In at 2.08 Å (5 O), In at 2.14 Å (5 O), In at 2.33 Å (7 O)", "from_the_defect_Å": 3.69, "in_the_perfect_film": "In at 2.09 Å (4 O), Ga at 2.10 Å (5 O), In at 2.14 Å (5 O), In at 2.26 Å (6 O)", "moved_from_there_Å": 0.2, "initial-state_shift_in_r²SCAN_eV": -0.59, "of_which_the_change_from_the_perfect_film_eV": -0.65, "shift_with_the_hole_eV": {"r²SCAN": -0.67, "LAK": -0.71, "HSE06": -0.68}}, {"line": "Ga 2p of atom 63", "is": "the nearest metal to an H on metal", "neighbours": "O at 1.84, 1.85, 1.90 and 2.11 Å; H at 1.76 Å; nearest metal Ga at 2.88 Å", "from_the_defect_Å": 1.76, "in_the_perfect_film": "O at 1.85, 1.85, 1.89 and 1.90 Å; nearest metal Ga at 3.00 Å", "moved_from_there_Å": 0.29, "initial-state_shift_in_r²SCAN_eV": 0.28, "of_which_the_change_from_the_perfect_film_eV": 0.26, "shift_with_the_hole_eV": {"r²SCAN": 0.12, "LAK": 0.07, "HSE06": 0.16}}], "other_atoms_within_4_Å": {"columns": "the atom (and its neighbours), its distance from the defect in Å, its initial-state shift in r²SCAN, and the change in that from the perfect film, in eV", "rows": ["In 4 (5 O and 1 H, was 4 O) 1.86 -0.08 -0.14", "O 109 (InGa2) 2.38 0.06 -0.06", "O 174 (In4, was In2Ga) 2.53 -0.69 -0.42", "O 74 (InGa2) 2.64 0.24 -0.05", "O 170 (InGa2) 2.70 -0.16 0.27", "O 89 (In3) 2.95 -0.72 -0.30", "O 118 (In3Ga, was In2Ga) 2.96 -0.12 0.01", "In 14 (6 O) 2.97 -0.76 -0.16", "O 105 (In2Ga) 3.48 -0.84 -0.10", "In 12 (6 O) 3.61 0.07 0.02", "In 8 (5 O) 3.69 0.06 -0.02", "O 171 (In2Ga) 3.76 -0.69 -0.49", "O 164 (In2Ga) 3.83 -0.16 -0.12", "O 163 (In2Ga2, was In2Ga) 3.85 0.65 0.36", "Ga 48 (4 O) 3.87 -0.24 -0.09", "In 34 (6 O, was 5 O) 3.87 -0.45 -0.44"]}, "initial-state_shifts_in_r²SCAN_of_the_cell's_108_O": {"mean_change_from_the_perfect_film_of_the_11_within_4_Å_eV": -0.14, "greatest_eV": {"here": 1.17, "at_the_same_sites_in_the_perfect_film": 1.14}, "number_over_+0.8_eV": {"here": 1, "at_the_same_sites_in_the_perfect_film": 1}}, "rough_addition_to_the_shifts_beside_the_defect_if_it_were_alone,_with_no_background_or_free_carriers,_as_a_point_charge_in_the_film's_calculated_static_permittivity_eV": -0.2, "mean_seconds_for_one_hole_on_16_vCPUs,_with_the_last_two_starting_from_r²SCAN's_orbitals": {"the start in PBEsol": 278, "r²SCAN": 450, "LAK": 598, "HSE06": 2709}, "run_times": ["r²SCAN ground state, with core levels and field gradients, in VASP, 2 runs (180 to 181 atoms): 664 to 1,013 s each on 16 vCPUs (AMD EPYC, Intel Xeon).", "single points with a core hole in r²SCAN, then LAK, then HSE06, in VASP, 2 runs (181 atoms): 2,982 to 5,091 s each on 16 vCPUs (AMD EPYC).", "LAK ground state, with core levels and field gradients, in VASP (181 atoms): 1,461 s on 16 vCPUs (Intel Xeon).", "HSE06 ground state, with core levels and field gradients, in VASP (181 atoms): 3,035 s on 16 vCPUs (AMD EPYC)."]}